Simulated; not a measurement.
{"material": "amorphous Al₀.₅Si₀.₅O₀.₃₉N₀.₉₁ on Si", "family": "amorphous insulators on silicon, germanium and other cubic channels", "design": {"channel": "Si", "host": "Si", "guest": "Al", "share": 0.5, "nitrogen": 0.7}, "what": "one periodic stack of amorphous Al₀.₅Si₀.₅O₀.₃₉N₀.₉₁ and Si(001), with two interfaces", "formula": "Al34N70O30Si122", "method": "A stack is periodic, with two abrupt interfaces on Si(001), and has no native oxide, interlayer, hydrogen or fixed charge. The insulator has just enough extra anions to take the electrons of the faces' cut bonds. The insulator was melted and quenched between the faces by the learned potential PET-MAD, with every mass set to 25 u, under restraints that keep the channel whole, its back bonds free of anions, the anions apart and the film unpolarised. Then r²SCAN relaxed it for up to about eight steps at one k-point, with the channel's inner planes held, and lined up the two sides by the potentials at their atoms. The insulator's edges are medians over 6 cells of the glass alone, which PET-MAD quenched and r²SCAN relaxed. They are from PBE0 with 1/ε∞ of exact exchange, in one snapshot of PET-MAD's zero-point and 300 K vibrations. The channel's edges are HSE06's at r²SCAN's lattice, with the valence edge raised as spin–orbit coupling raises r²SCAN's. The code is our DFT code, but for the channel's lattice and spin–orbit shift and the glass's ε∞, which are VASP's.", "check_against_measurements": {"summary": "This method failed its check, against internal photoemission from one group on 12 channels and photoemission from seven groups on silicon. Between channels, a change in the insulator's conduction edge over the channel's valence edge was 0.68 eV off (root mean square), where 0.5 was allowed and predicting no change gives 0.70. A change of insulator was 0.69 eV off for electrons, against 0.64, and 0.87 for holes, against 0.92. Without silica, both were about twice as far off as predicting no change. Against internal photoemission, the conduction edges of insulators other than silica lay 0.5 eV too low on silicon, on average, and 0.5 eV too high on germanium. Barriers for holes were 0.7 eV too high on average, and Al₂O₃'s and HfO₂'s on silicon 0.9 to 2.3 eV too high. Nine of the alloy channels weren't compared, SiGe among them. The channel's gap, which the barrier for electrons subtracts, is unchecked, as are the density, the permittivity and the bonds.", "properties": {}}, "caveats": ["The potential feels no long-range field, and it sets where the ions near the interface end up, and so the interface's dipole. Melting eight pairs again in r²SCAN moved their mean barriers by up to 0.7 eV, and the standard errors leave that out.", "A stack has a gap if r²SCAN gives it over 0.3 eV at its one k-point. The others are averaged in, and the mean is unsound if they are the majority.", "By our own rule, a cell is partly crystallised if its cations' strongest Bragg peak is over half a perfect crystal's. Glassy ones have 0.15 to 0.4 of it, and some lie between.", "The hybrid's gaps of these glasses can miss those of real films by about 2 eV either way. Silica's is 9.9 eV against a measured 8.9 (Afanas'ev and Stesmans, 2000)."], "against_photoemission": "This very pair wasn't compared. In the check's AlN on Si, the insulator's conduction edge over the channel's valence edge is 1.70 eV below one group's measured value, and the barrier for holes is 0.53 eV below what follows from that group's gap of the insulator. Nitrogen moves the valence edge, and this design may miss by another amount.", "this_stack": {"electron_barrier_ev": 1.307, "hole_barrier_ev": 2.486, "r2scan_gap_at_one_k_point_ev": 0.878}, "mean_of_all_stacks": {"electron_barrier_ev": 1.437, "hole_barrier_ev": 2.355, "percent_with_a_gap": 50.0}, "partly_crystallised": false, "strongest_bragg_peak_of_the_cations": 0.21, "mean_atom_of_the_channel_faces": {"bonds_to_insulator_anions": 1.938, "bonds_to_insulator_cations": 0.25, "bonds_along_the_face": 0.0, "share_with_under_four_bonds": 0.062}, "largest_force_left_ev_angstrom": 0.069, "quench_ps": 14.1, "structure_from_learned_potential": {"lattice_angstrom": [[10.88, 0.0, 0.0], [0.0, 10.88, 0.0], [0.0, 0.0, 32.075]], "sites_fractional": [["Si", 0.9899, 0.0053, 0.4226], ["Si", 0.2707, 0.3067, 0.4169], ["Si", 0.985, 0.5401, 0.4371], ["Si", 0.2165, 0.7164, 0.431], ["Si", 0.524, 0.0245, 0.4264], ["Si", 0.7353, 0.2225, 0.4186], ["Si", 0.4908, 0.4943, 0.4332], ["Si", 0.7704, 0.8104, 0.4273], ["Si", 0.0921, 0.3863, 0.3886], ["Si", 0.3743, 0.1356, 0.3859], ["Si", 0.124, 0.8718, 0.386], ["Si", 0.3767, 0.6291, 0.3873], ["Si", 0.6232, 0.3815, 0.386], ["Si", 0.8732, 0.1208, 0.3751], ["Si", 0.6225, 0.8876, 0.38], ["Si", 0.8731, 0.6505, 0.3865], ["Si", 0.0002, 0.2532, 0.3391], ["Si", 0.251, 0.0013, 0.3429], ["Si", 0.0028, 0.7547, 0.3399], ["Si", 0.2466, 0.5002, 0.3439], ["Si", 0.5022, 0.2552, 0.3408], ["Si", 0.7477, 0.9983, 0.3356], ["Si", 0.4982, 0.7506, 0.3412], ["Si", 0.7527, 0.5072, 0.3435], ["Si", 0.125, 0.125, 0.2968], ["Si", 0.375, 0.375, 0.2968], ["Si", 0.125, 0.625, 0.2968], ["Si", 0.375, 0.875, 0.2968], ["Si", 0.625, 0.125, 0.2968], ["Si", 0.875, 0.375, 0.2968], ["Si", 0.625, 0.625, 0.2968], ["Si", 0.875, 0.875, 0.2968], ["Si", 0.0, 0.0, 0.2544], ["Si", 0.25, 0.25, 0.2544], ["Si", 0.0, 0.5, 0.2544], ["Si", 0.25, 0.75, 0.2544], ["Si", 0.5, 0.0, 0.2544], ["Si", 0.75, 0.25, 0.2544], ["Si", 0.5, 0.5, 0.2544], ["Si", 0.75, 0.75, 0.2544], ["Si", 0.125, 0.375, 0.212], ["Si", 0.375, 0.125, 0.212], ["Si", 0.125, 0.875, 0.212], ["Si", 0.375, 0.625, 0.212], ["Si", 0.625, 0.375, 0.212], ["Si", 0.875, 0.125, 0.212], ["Si", 0.625, 0.875, 0.212], ["Si", 0.875, 0.625, 0.212], ["Si", 0.0, 0.25, 0.1696], ["Si", 0.25, 0.0, 0.1696], ["Si", 0.0, 0.75, 0.1696], ["Si", 0.25, 0.5, 0.1696], ["Si", 0.5, 0.25, 0.1696], ["Si", 0.75, 0.0, 0.1696], ["Si", 0.5, 0.75, 0.1696], ["Si", 0.75, 0.5, 0.1696], ["Si", 0.125, 0.125, 0.1272], ["Si", 0.375, 0.375, 0.1272], ["Si", 0.125, 0.625, 0.1272], ["Si", 0.375, 0.875, 0.1272], ["Si", 0.625, 0.125, 0.1272], ["Si", 0.875, 0.375, 0.1272], ["Si", 0.625, 0.625, 0.1272], ["Si", 0.875, 0.875, 0.1272], ["Si", 0.0117, 0.9916, 0.0854], ["Si", 0.2527, 0.2459, 0.0858], ["Si", 0.0039, 0.4958, 0.0855], ["Si", 0.2538, 0.7484, 0.0852], ["Si", 0.4973, 0.0074, 0.0836], ["Si", 0.7479, 0.2523, 0.083], ["Si", 0.5097, 0.4901, 0.0842], ["Si", 0.7509, 0.7529, 0.0858], ["Si", 0.1169, 0.3557, 0.0444], ["Si", 0.3827, 0.1394, 0.0395], ["Si", 0.1564, 0.887, 0.0404], ["Si", 0.3769, 0.6159, 0.0462], ["Si", 0.6371, 0.379, 0.0348], ["Si", 0.8761, 0.114, 0.0479], ["Si", 0.6301, 0.8867, 0.044], ["Si", 0.8919, 0.6374, 0.0464], ["Si", 0.0154, 0.1949, 0.0016], ["Si", 0.2622, 0.0313, 0.9915], ["Si", 0.9987, 0.7906, 0.0055], ["Si", 0.2553, 0.4726, 0.0065], ["Si", 0.4733, 0.2839, 0.9914], ["Si", 0.7783, 0.9843, 0.0014], ["Si", 0.5329, 0.7261, 0.0119], ["Si", 0.7699, 0.5326, 0.9991], ["N", 0.0736, 0.9789, 0.5832], ["N", 0.3891, 0.3697, 0.8108], ["O", 0.4956, 0.9515, 0.4683], ["N", 0.1873, 0.5417, 0.7982], ["N", 0.1724, 0.4052, 0.6778], ["N", 0.8828, 0.2379, 0.8143], ["Al", 0.7137, 0.878, 0.6551], ["Si", 0.7703, 0.3325, 0.7951], ["Al", 0.2876, 0.9007, 0.7835], ["Al", 0.2318, 0.5857, 0.5667], ["N", 0.9685, 0.5202, 0.6516], ["N", 0.7887, 0.4955, 0.7912], ["N", 0.2852, 0.4739, 0.885], ["Al", 0.5789, 0.8759, 0.5075], ["Al", 0.4104, 0.8558, 0.9246], ["N", 0.7776, 0.3239, 0.7406], ["Al", 0.9065, 0.817, 0.9315], ["N", 0.8046, 0.1187, 0.5976], ["Si", 0.0095, 0.2652, 0.8446], ["Al", 0.3056, 0.7383, 0.8421], ["Al", 0.0235, 0.7966, 0.6757], ["Si", 0.3199, 0.7431, 0.5159], ["Si", 0.3325, 0.4955, 0.7844], ["O", 0.1418, 0.2812, 0.8142], ["Si", 0.1943, 0.2008, 0.7712], ["N", 0.2135, 0.7559, 0.5539], ["N", 0.0074, 0.401, 0.8711], ["Al", 0.9006, 0.9868, 0.5707], ["O", 0.6045, 0.0001, 0.6402], ["O", 0.8149, 0.0542, 0.8897], ["N", 0.3559, 0.5065, 0.7325], ["O", 0.6739, 0.2137, 0.6719], ["O", 0.4668, 0.7336, 0.9616], ["Al", 0.1625, 0.6844, 0.7626], ["O", 0.6348, 0.2734, 0.8042], ["Al", 0.3981, 0.6677, 0.7242], ["Si", 0.2638, 0.4027, 0.9322], ["N", 0.5164, 0.2299, 0.9427], ["O", 0.6174, 0.9793, 0.5468], ["Si", 0.1548, 0.1136, 0.5877], ["N", 0.4266, 0.8609, 0.8215], ["N", 0.4693, 0.1318, 0.8517], ["Al", 0.6271, 0.0711, 0.5903], ["O", 0.0479, 0.1699, 0.753], ["Si", 0.7144, 0.6222, 0.4877], ["O", 0.9293, 0.708, 0.8147], ["Si", 0.2404, 0.982, 0.6636], ["N", 0.8063, 0.5807, 0.876], ["N", 0.9423, 0.3029, 0.5229], ["N", 0.5611, 0.2279, 0.5918], ["N", 0.2916, 0.7732, 0.897], ["O", 0.4572, 0.2898, 0.5162], ["Al", 0.8165, 0.214, 0.5516], ["Al", 0.4459, 0.1042, 0.9128], ["Si", 0.2449, 0.4848, 0.4813], ["N", 0.8244, 0.2584, 0.4607], ["O", 0.5685, 0.664, 0.8976], ["N", 0.3616, 0.0198, 0.693], ["N", 0.3608, 0.3897, 0.9774], ["N", 0.9443, 0.221, 0.9539], ["Al", 0.443, 0.7484, 0.6259], ["Al", 0.6677, 0.9737, 0.7546], ["O", 0.3541, 0.6077, 0.6093], ["N", 0.047, 0.1031, 0.4578], ["N", 0.04, 0.1377, 0.8752], ["N", 0.4147, 0.6034, 0.8241], ["O", 0.2972, 0.3987, 0.5815], ["N", 0.2999, 0.773, 0.7483], ["N", 0.5329, 0.3803, 0.8699], ["N", 0.7231, 0.0565, 0.9565], ["N", 0.1351, 0.5864, 0.4552], ["Si", 0.8101, 0.1767, 0.9327], ["Si", 0.8252, 0.3784, 0.4948], ["N", 0.168, 0.4958, 0.9618], ["N", 0.6257, 0.762, 0.6192], ["Al", 0.3098, 0.2859, 0.5372], ["N", 0.81, 0.0678, 0.7382], ["N", 0.5701, 0.5436, 0.4785], ["N", 0.2998, 0.2563, 0.7316], ["O", 0.1025, 0.9495, 0.6863], ["Si", 0.8109, 0.5282, 0.6514], ["Si", 0.705, 0.6983, 0.8809], ["O", 0.475, 0.6931, 0.6772], ["Si", 0.8199, 0.4821, 0.737], ["N", 0.7154, 0.353, 0.5357], ["O", 0.881, 0.9079, 0.4386], ["Al", 0.933, 0.0288, 0.6894], ["Al", 0.1032, 0.2693, 0.6498], ["O", 0.5488, 0.6736, 0.7531], ["Al", 0.9128, 0.0947, 0.7824], ["N", 0.7502, 0.5747, 0.6994], ["Si", 0.9428, 0.1735, 0.4858], ["N", 0.2811, 0.8704, 0.6282], ["Si", 0.817, 0.6118, 0.824], ["N", 0.2804, 0.069, 0.7758], ["N", 0.1286, 0.1035, 0.9789], ["Al", 0.1422, 0.7981, 0.914], ["Si", 0.6955, 0.9635, 0.9127], ["O", 0.2261, 0.2643, 0.9196], ["N", 0.472, 0.7545, 0.5298], ["N", 0.5459, 0.9539, 0.8957], ["O", 0.6841, 0.7104, 0.8284], ["Si", 0.7338, 0.7332, 0.5815], ["N", 0.8478, 0.5243, 0.4751], ["O", 0.08, 0.2523, 0.5928], ["O", 0.6276, 0.13, 0.4362], ["Al", 0.8631, 0.4376, 0.9039], ["Si", 0.062, 0.5184, 0.6947], ["N", 0.3311, 0.5771, 0.5159], ["N", 0.9718, 0.4453, 0.7305], ["N", 0.8691, 0.5046, 0.9582], ["Si", 0.5637, 0.6158, 0.9455], ["Si", 0.3793, 0.116, 0.735], ["N", 0.3506, 0.9973, 0.9485], ["N", 0.0733, 0.5292, 0.5715], ["N", 0.8789, 0.8858, 0.6664], ["Si", 0.0144, 0.8286, 0.8284], ["Al", 0.1537, 0.4523, 0.8452], ["Si", 0.3196, 0.3895, 0.6988], ["Al", 0.0729, 0.3746, 0.5494], ["O", 0.6383, 0.9684, 0.809], ["Si", 0.5034, 0.2734, 0.8305], ["N", 0.8882, 0.8842, 0.9838], ["Al", 0.6247, 0.6987, 0.7049], ["O", 0.2625, 0.1426, 0.556], ["N", 0.7415, 0.3987, 0.6289], ["O", 0.1978, 0.1214, 0.6393], ["N", 0.7044, 0.7713, 0.4735], ["N", 0.1887, 0.3644, 0.5077], ["N", 0.9452, 0.9661, 0.8166], ["N", 0.6525, 0.6421, 0.9878], ["N", 0.6834, 0.6295, 0.5412], ["Si", 0.4122, 0.4689, 0.8546], ["Al", 0.525, 0.9906, 0.6883], ["Al", 0.6854, 0.1914, 0.7253], ["O", 0.0585, 0.7422, 0.6196], ["Si", 0.405, 0.4615, 0.6097], ["N", 0.7473, 0.3042, 0.9112], ["Si", 0.5071, 0.5966, 0.5267], ["N", 0.9537, 0.2028, 0.6728], ["Si", 0.5175, 0.9828, 0.8397], ["Al", 0.5259, 0.7206, 0.8042], ["N", 0.528, 0.4742, 0.5724], ["Si", 0.1615, 0.8441, 0.5926], ["Al", 0.095, 0.179, 0.9273], ["N", 0.0408, 0.7298, 0.9544], ["Si", 0.9535, 0.0147, 0.8668], ["O", 0.2773, 0.7925, 0.4702], ["Si", 0.9894, 0.6034, 0.6066], ["Si", 0.5955, 0.3404, 0.9157], ["O", 0.8282, 0.8434, 0.57], ["O", 0.5735, 0.4698, 0.9422], ["N", 0.5431, 0.1011, 0.7363], ["N", 0.3484, 0.4176, 0.4446], ["Si", 0.5594, 0.322, 0.5502], ["N", 0.4344, 0.3903, 0.6569], ["N", 0.0788, 0.6691, 0.7107], ["N", 0.7553, 0.8202, 0.9082], ["N", 0.1599, 0.8038, 0.813], ["Al", 0.0217, 0.5639, 0.9609], ["Al", 0.7108, 0.489, 0.5769], ["N", 0.0089, 0.8707, 0.8856], ["Al", 0.5825, 0.3138, 0.6409], ["O", 0.8762, 0.0812, 0.5221], ["Al", 0.9477, 0.2814, 0.7247], ["Al", 0.8114, 0.233, 0.6406], ["N", 0.8252, 0.6157, 0.6042], ["N", 0.6362, 0.8698, 0.7091]]}, "structure_after_r2scan": {"lattice_angstrom": [[10.88, 0.0, 0.0], [0.0, 10.88, 0.0], [0.0, 0.0, 32.075]], "sites_fractional": [["Si", 0.9879, 0.9994, 0.4203], ["Si", 0.2692, 0.2996, 0.4156], ["Si", 0.9847, 0.5346, 0.4337], ["Si", 0.217, 0.7128, 0.4284], ["Si", 0.5223, 0.0223, 0.4239], ["Si", 0.7337, 0.2173, 0.4154], ["Si", 0.4901, 0.4884, 0.4303], ["Si", 0.7687, 0.8067, 0.425], ["Si", 0.0912, 0.3817, 0.3876], ["Si", 0.3727, 0.1326, 0.384], ["Si", 0.1232, 0.8674, 0.3849], ["Si", 0.3759, 0.6253, 0.3857], ["Si", 0.6233, 0.3778, 0.3842], ["Si", 0.8727, 0.116, 0.3732], ["Si", 0.6204, 0.8844, 0.3789], ["Si", 0.8708, 0.6479, 0.3849], ["Si", 0.9985, 0.2509, 0.3382], ["Si", 0.2494, 0.9981, 0.3418], ["Si", 0.001, 0.7531, 0.3389], ["Si", 0.2447, 0.4978, 0.343], ["Si", 0.5011, 0.2526, 0.3396], ["Si", 0.7451, 0.9955, 0.3347], ["Si", 0.4967, 0.7485, 0.3402], ["Si", 0.7522, 0.5054, 0.3422], ["Si", 0.125, 0.125, 0.2968], ["Si", 0.375, 0.375, 0.2968], ["Si", 0.125, 0.625, 0.2968], ["Si", 0.375, 0.875, 0.2968], ["Si", 0.625, 0.125, 0.2968], ["Si", 0.875, 0.375, 0.2968], ["Si", 0.625, 0.625, 0.2968], ["Si", 0.875, 0.875, 0.2968], ["Si", 0.0, 0.0, 0.2544], ["Si", 0.25, 0.25, 0.2544], ["Si", 0.0, 0.5, 0.2544], ["Si", 0.25, 0.75, 0.2544], ["Si", 0.5, 0.0, 0.2544], ["Si", 0.75, 0.25, 0.2544], ["Si", 0.5, 0.5, 0.2544], ["Si", 0.75, 0.75, 0.2544], ["Si", 0.125, 0.375, 0.212], ["Si", 0.375, 0.125, 0.212], ["Si", 0.125, 0.875, 0.212], ["Si", 0.375, 0.625, 0.212], ["Si", 0.625, 0.375, 0.212], ["Si", 0.875, 0.125, 0.212], ["Si", 0.625, 0.875, 0.212], ["Si", 0.875, 0.625, 0.212], ["Si", 0.0, 0.25, 0.1696], ["Si", 0.25, 0.0, 0.1696], ["Si", 0.0, 0.75, 0.1696], ["Si", 0.25, 0.5, 0.1696], ["Si", 0.5, 0.25, 0.1696], ["Si", 0.75, 0.0, 0.1696], ["Si", 0.5, 0.75, 0.1696], ["Si", 0.75, 0.5, 0.1696], ["Si", 0.125, 0.125, 0.1272], ["Si", 0.375, 0.375, 0.1272], ["Si", 0.125, 0.625, 0.1272], ["Si", 0.375, 0.875, 0.1272], ["Si", 0.625, 0.125, 0.1272], ["Si", 0.875, 0.375, 0.1272], ["Si", 0.625, 0.625, 0.1272], ["Si", 0.875, 0.875, 0.1272], ["Si", 0.0096, 0.993, 0.0848], ["Si", 0.2515, 0.246, 0.085], ["Si", 0.0038, 0.4947, 0.085], ["Si", 0.2526, 0.7484, 0.0846], ["Si", 0.4973, 0.0066, 0.0832], ["Si", 0.7467, 0.2518, 0.0826], ["Si", 0.5076, 0.4909, 0.0834], ["Si", 0.7508, 0.7523, 0.0851], ["Si", 0.1137, 0.3536, 0.0427], ["Si", 0.3797, 0.1366, 0.0381], ["Si", 0.1513, 0.8845, 0.0389], ["Si", 0.3716, 0.6137, 0.0444], ["Si", 0.6321, 0.3752, 0.0333], ["Si", 0.8724, 0.113, 0.0462], ["Si", 0.6267, 0.8832, 0.0422], ["Si", 0.8885, 0.6324, 0.0446], ["Si", 0.0111, 0.1924, 0.9993], ["Si", 0.2578, 0.0285, 0.9902], ["Si", 0.9933, 0.7874, 0.0038], ["Si", 0.2519, 0.4696, 0.0041], ["Si", 0.4676, 0.2803, 0.9892], ["Si", 0.7739, 0.9809, 0.9997], ["Si", 0.5293, 0.7212, 0.0103], ["Si", 0.7647, 0.5266, 0.9975], ["N", 0.0697, 0.9706, 0.5793], ["N", 0.3829, 0.3624, 0.8079], ["O", 0.4928, 0.9486, 0.4656], ["N", 0.1779, 0.5284, 0.793], ["N", 0.1681, 0.3966, 0.6741], ["N", 0.8775, 0.2292, 0.81], ["Al", 0.7096, 0.8681, 0.6515], ["Si", 0.7634, 0.324, 0.792], ["Al", 0.283, 0.8899, 0.7805], ["Al", 0.2291, 0.5776, 0.5629], ["N", 0.9661, 0.5134, 0.6474], ["N", 0.7836, 0.4877, 0.7877], ["N", 0.2762, 0.47, 0.8817], ["Al", 0.5767, 0.8695, 0.5038], ["Al", 0.4045, 0.8511, 0.9233], ["N", 0.7699, 0.3153, 0.7375], ["Al", 0.9, 0.8098, 0.9298], ["N", 0.8012, 0.1113, 0.5939], ["Si", 0.0028, 0.2564, 0.8414], ["Al", 0.3013, 0.7329, 0.8408], ["Al", 0.019, 0.7873, 0.6722], ["Si", 0.3183, 0.7374, 0.5129], ["Si", 0.3249, 0.4862, 0.7811], ["O", 0.1353, 0.2687, 0.8104], ["Si", 0.1886, 0.19, 0.7676], ["N", 0.2096, 0.7478, 0.5502], ["N", 0.9994, 0.3939, 0.8666], ["Al", 0.8963, 0.9793, 0.5667], ["O", 0.6011, 0.9908, 0.6363], ["O", 0.8056, 0.046, 0.8853], ["N", 0.3528, 0.4964, 0.7291], ["O", 0.67, 0.2057, 0.6681], ["O", 0.4627, 0.729, 0.9595], ["Al", 0.1568, 0.6745, 0.7598], ["O", 0.6276, 0.2677, 0.8018], ["Al", 0.3935, 0.6583, 0.721], ["Si", 0.2554, 0.3999, 0.9297], ["N", 0.5108, 0.2246, 0.9403], ["O", 0.6163, 0.9737, 0.543], ["Si", 0.1507, 0.1052, 0.5842], ["N", 0.4215, 0.8533, 0.8184], ["N", 0.4638, 0.1245, 0.849], ["Al", 0.624, 0.0637, 0.5867], ["O", 0.0425, 0.1591, 0.749], ["Si", 0.712, 0.616, 0.4844], ["O", 0.9217, 0.7014, 0.8113], ["Si", 0.2366, 0.972, 0.6599], ["N", 0.7996, 0.5729, 0.8727], ["N", 0.9394, 0.2977, 0.5196], ["N", 0.5582, 0.2204, 0.5882], ["N", 0.2859, 0.7701, 0.8951], ["O", 0.4542, 0.282, 0.5128], ["Al", 0.8143, 0.2071, 0.5478], ["Al", 0.4415, 0.0977, 0.9106], ["Si", 0.2433, 0.4797, 0.4777], ["N", 0.8231, 0.2539, 0.4573], ["O", 0.5627, 0.6562, 0.8951], ["N", 0.3579, 0.0111, 0.6889], ["N", 0.3549, 0.3856, 0.9743], ["N", 0.9378, 0.2151, 0.9512], ["Al", 0.4399, 0.7385, 0.6225], ["Al", 0.6611, 0.9649, 0.7512], ["O", 0.3501, 0.5991, 0.6056], ["N", 0.0462, 0.0981, 0.4552], ["N", 0.0314, 0.1302, 0.8726], ["N", 0.4053, 0.5964, 0.8207], ["O", 0.293, 0.3916, 0.5773], ["N", 0.2948, 0.7629, 0.7451], ["N", 0.5237, 0.3735, 0.8676], ["N", 0.7194, 0.05, 0.9536], ["N", 0.1356, 0.5821, 0.4513], ["Si", 0.8027, 0.1724, 0.9308], ["Si", 0.8221, 0.3729, 0.4914], ["N", 0.1619, 0.4933, 0.9597], ["N", 0.6214, 0.7521, 0.6157], ["Al", 0.3061, 0.2774, 0.5332], ["N", 0.8049, 0.0583, 0.7342], ["N", 0.5686, 0.5371, 0.4754], ["N", 0.2943, 0.2463, 0.7279], ["O", 0.0992, 0.9394, 0.6822], ["Si", 0.8084, 0.5206, 0.6478], ["Si", 0.6988, 0.6907, 0.8784], ["O", 0.4705, 0.6824, 0.6739], ["Si", 0.8132, 0.4733, 0.7335], ["N", 0.712, 0.3454, 0.5323], ["O", 0.8793, 0.9031, 0.4368], ["Al", 0.9272, 0.02, 0.686], ["Al", 0.0983, 0.2598, 0.6466], ["O", 0.544, 0.6648, 0.7499], ["Al", 0.9066, 0.0848, 0.7789], ["N", 0.7457, 0.5674, 0.6956], ["Si", 0.941, 0.1686, 0.4823], ["N", 0.2781, 0.8619, 0.6241], ["Si", 0.8103, 0.6039, 0.8211], ["N", 0.275, 0.0581, 0.7716], ["N", 0.1253, 0.1029, 0.9767], ["Al", 0.1377, 0.7966, 0.9131], ["Si", 0.6904, 0.9567, 0.9099], ["O", 0.2157, 0.2628, 0.9164], ["N", 0.4701, 0.7483, 0.5266], ["N", 0.54, 0.947, 0.8931], ["O", 0.6767, 0.7022, 0.8254], ["Si", 0.7297, 0.725, 0.5781], ["N", 0.845, 0.5189, 0.4718], ["O", 0.0764, 0.2442, 0.5895], ["O", 0.6275, 0.1255, 0.4338], ["Al", 0.8575, 0.4313, 0.9013], ["Si", 0.0575, 0.5097, 0.691], ["N", 0.3295, 0.5719, 0.5122], ["N", 0.9636, 0.4353, 0.7254], ["N", 0.8625, 0.5001, 0.9555], ["Si", 0.5587, 0.6106, 0.9434], ["Si", 0.3742, 0.1061, 0.7313], ["N", 0.344, 0.9935, 0.9462], ["N", 0.0698, 0.5233, 0.5671], ["N", 0.8747, 0.877, 0.6628], ["Si", 0.0091, 0.8202, 0.8259], ["Al", 0.1457, 0.4464, 0.8419], ["Si", 0.3145, 0.3805, 0.6954], ["Al", 0.0708, 0.3678, 0.5458], ["O", 0.6321, 0.9626, 0.8056], ["Si", 0.4964, 0.2669, 0.8283], ["N", 0.8824, 0.8796, 0.9818], ["Al", 0.6196, 0.69, 0.7017], ["O", 0.2585, 0.1349, 0.5526], ["N", 0.7373, 0.3917, 0.6254], ["O", 0.1932, 0.1119, 0.6357], ["N", 0.701, 0.7657, 0.4709], ["N", 0.1862, 0.3586, 0.5038], ["N", 0.941, 0.9578, 0.8134], ["N", 0.6473, 0.6363, 0.9857], ["N", 0.6793, 0.6216, 0.538], ["Si", 0.404, 0.4628, 0.8518], ["Al", 0.5215, 0.9818, 0.6843], ["Al", 0.6806, 0.1817, 0.7214], ["O", 0.0549, 0.7345, 0.6159], ["Si", 0.4003, 0.4529, 0.606], ["N", 0.7408, 0.2978, 0.9075], ["Si", 0.5056, 0.5908, 0.5235], ["N", 0.9486, 0.1941, 0.6694], ["Si", 0.5122, 0.9757, 0.837], ["Al", 0.5184, 0.712, 0.8009], ["N", 0.524, 0.4661, 0.5688], ["Si", 0.1581, 0.8359, 0.5888], ["Al", 0.0883, 0.1732, 0.9248], ["N", 0.0363, 0.7262, 0.9528], ["Si", 0.9453, 0.0067, 0.8639], ["O", 0.2759, 0.7894, 0.4678], ["Si", 0.9864, 0.5961, 0.6026], ["Si", 0.5891, 0.3351, 0.9133], ["O", 0.8239, 0.8354, 0.5663], ["O", 0.5701, 0.4649, 0.9394], ["N", 0.5386, 0.0914, 0.7322], ["N", 0.3485, 0.4124, 0.4418], ["Si", 0.556, 0.3145, 0.5467], ["N", 0.429, 0.3808, 0.653], ["N", 0.075, 0.66, 0.7073], ["N", 0.7494, 0.8126, 0.9056], ["N", 0.1547, 0.7922, 0.8103], ["Al", 0.0145, 0.5603, 0.962], ["Al", 0.7069, 0.4813, 0.5735], ["N", 0.0025, 0.8628, 0.8827], ["Al", 0.5784, 0.3058, 0.6373], ["O", 0.8748, 0.0755, 0.5187], ["Al", 0.9405, 0.2714, 0.7215], ["Al", 0.8073, 0.2256, 0.6369], ["N", 0.8225, 0.6079, 0.6002], ["N", 0.6317, 0.8613, 0.7053]]}, "definitions": "The barrier for holes is the channel's valence edge less the insulator's, and that for electrons is the insulator's conduction edge less the channel's. By our own rule, the glass's valence edge passes over one filled level for every 20 anions, which in oxides usually puts it 0.2 to 0.7 eV under the highest, and with nitrogen can put it further. Its conduction edge passes over up to as many empty levels that are spread over fewer than ten atoms.", "run_times": ["r²SCAN and HSE06 on the channel's crystal in our DFT code (8 atoms): 26 s on 16 vCPUs (Intel Xeon).", "melt, quench and vibrations of the glass with PET-MAD, 6 runs (133 atoms): 2,702 to 4,675 s each on 4 vCPUs (AMD EPYC).", "r²SCAN relaxation of the glass in our DFT code, 6 runs (133 atoms): 99 to 335 s each on 16 vCPUs (AMD EPYC, Intel Xeon).", "levels of the glass in our DFT code, once with HSE06 and twice with dielectric-dependent PBE0, 6 runs (133 atoms): 157 to 650 s each on 16 vCPUs (AMD EPYC, Intel Xeon).", "melt and quench of the insulator on the channel with PET-MAD, 10 runs (256 atoms): 1,063 to 1,541 s each on 16 vCPUs (AMD EPYC, Intel Xeon).", "r²SCAN relaxation of the stack in our DFT code, 10 runs (256 atoms): 133 to 268 s each on 16 vCPUs (Intel Xeon)."]}